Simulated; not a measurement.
{"title": "Dissociative adsorption, on bare W(110): ZnEt₂ dissociates at its bond to Et", "sort": "dissociative adsorption", "process": "Steps of this sort occur in chemical vapour and atomic layer deposition. These molecules and this surface are one of many combinations that were calculated for comparison, and need not be a working process.", "equation": "ZnEt₂ → ZnEt* + Et*", "notation": "A star marks what is bound to the surface. Et is ethyl.", "surface": "bare W(110)", "molecules": ["ZnEt₂, diethylzinc (DEZ)"], "series": [{"series": "on several surfaces: ZnEt₂ dissociates at its bond to Et", "what_changes": "the surface", "here": "bare W(110)"}, {"series": "on bare W(110): ZnEt₂ loses one Et after another, the first as it arrives from the gas", "what_changes": "the number of ligands already lost", "here": 0}], "method": {"slab": "The slab was cut from the bulk crystal, with 4 atomic layers. The lowest 2 are held at the bulk's places. The cell has r²SCAN+rVV10's own lattice constants. For this record DFT relaxed all but the 32 held atoms of the slab's 64 (W₆₄), in a periodic cell of 10.95 by 10.95 Å at 109° (1.13 nm²) that is 25 Å high.", "dft": "Plane-wave PAW DFT in our DFT code, with a cutoff of 510 eV (around which the plane waves fade out), a 3×3 mesh of k-points centred on Γ, Gaussian smearing of 0.2 eV and a dipole correction. Each gas is one molecule in a box, at the same cutoff. Structures were converged on r²SCAN+rVV10's own forces, to 0.03 eV/Å unless a doubt says otherwise, by our optimiser, in which a learned potential only chooses the next point. Each energy is then a single point with a search for lower electronic states, magnetic ones included. The values in rev-vdW-DF2 and RPBE are such single points on r²SCAN+rVV10's structures, and not those methods' own minima or saddles. RPBE has no dispersion term, so can put a state that dispersion binds, as it does a large adsorbed molecule, far too high.", "search": "Paths were searched with the potential PET-MAD (PET-MAD-S 1.6, learned from r²SCAN without spin), with D3(BJ) added. From 6 choices of reacting atoms it relaxed 224 poses with the bonds half made, tried to climb from 44 of them to saddles, and drove the bonds from 20 other starts, and found 8 paths, repeats included. The choices were of these sorts: over one W atom; with the molecule's Zn brought to a W atom bonded to ten W, and its C to a W atom bonded to ten W. A second learned potential made 188 further searches for saddles and relaxed 200 poses of the adsorbed gas. The path that is given began as the second potential's proposal. One of the lowest paths was then tried in DFT. A lower path, or another reaction altogether, may exist. Any barrier between the gas and the path's start wasn't searched for in DFT.", "zero_point_terms": "They are harmonic, from the vibrations of 17 atoms at and around the reacting bonds, with all the others held. Each is for r²SCAN+rVV10's own states, and needn't suit a method whose value is between others."}, "known_errors": ["This sort of step missed our check against measurements. Against 10 barriers from the gas to the dissociation of H₂, CH₄ and NH₃ on elemental metals, derived from experiments, r²SCAN+rVV10 was off by 0.34 eV on average (55% of their mean size), and too low in 9. Of 24 differences over 0.3 eV between those cases, r²SCAN+rVV10 had the right sign in 24, and was off by 0.26 eV (35%) on average. Most of the references are for a rigid face, where ours relaxes. That of H₂ on Ru is on the way in from the gas, where ours is a later saddle. No precursor was checked.", "In 97 random steps of this kind, searched with one potential, a second search with twice the tries found a path more than 0.1 eV lower, or one with no barrier, in 16, where barriers averaged 0.9 eV. Three slower ones hadn't ended, and neither search can find a mechanism that wasn't among its routes.", "On our structures, mostly of non-metals, VASP's single points repeated 133 of r²SCAN+rVV10's barriers to 0.008 eV on average (1% of their mean size), and 159 reaction energies to 0.012 eV (1%). A finer k-mesh moved such values by under 0.01 eV on average (under 1%), and by 0.17 eV at most.", "Energies are electronic ones, extrapolated to no smearing, with no zero-point, thermal or entropy terms and no spin–orbit coupling. They hold for this slab and coverage, and the slab's size wasn't varied for this case."], "reacting_bonds": {"site_and_mechanism": "with the molecule's Zn brought to a W atom bonded to ten W, and its C to a W atom bonded to ten W", "bonds_to_break": ["Zn65–C74"], "pairs_that_the_search_drew_together": ["Zn65–W52", "C74–W64"]}, "outcome": "No barrier was found along this path. DFT followed it downhill to the reacted state. It starts 0.56 eV below the reactants apart, with the gas's nearest atom 3.6 Å from one of the surface's. The gas can also stay whole, as the adsorbed complex, and the barrier from that is unknown.", "values": [{"quantity": "barrier from the path's start to its end", "definition": "No saddle was found, in r²SCAN+rVV10. The other methods didn't test that.", "eV": {"r²SCAN+rVV10": 0.0}}, {"quantity": "adsorption energy", "definition": "The energy of the adsorbed complex less that of the reactants apart. It's negative where the gas binds, before it reacts. Only places near the reacting sites were searched.", "eV": {"r²SCAN+rVV10": -2.23, "rev-vdW-DF2": -1.78, "RPBE": -0.48}, "agreement": "The slab's 2 methods with dispersion agree on the sign, and span 0.45 eV, or 20% of r²SCAN+rVV10's value. RPBE, without dispersion, has the same sign as r²SCAN+rVV10.", "zero_point_term_to_add_eV": {"r²SCAN+rVV10": -0.02}}, {"quantity": "reaction energy", "definition": "The energy of the path's end less that of the reactants apart. It's negative where the step releases energy. The product is the minimum in which this path ends, and may not be the lowest.", "eV": {"r²SCAN+rVV10": -3.1, "rev-vdW-DF2": -2.61, "RPBE": -1.32}, "agreement": "The slab's 2 methods with dispersion agree on the sign, and span 0.49 eV, or 16% of r²SCAN+rVV10's value. RPBE, without dispersion, has the same sign as r²SCAN+rVV10.", "zero_point_term_to_add_eV": {"r²SCAN+rVV10": -0.06}}, {"quantity": "reaction energy to the lowest product found", "definition": "The same equation's energy, to the lowest product of a separate search over sites and conformers, which a learned potential proposed and DFT relaxed. No path to that product was calculated. This case's series take this value. Its route or site, before it relaxed: over one W atom. In it Zn65 is bonded to C67, W56, W57 and W60; C74 is bonded to H79, H78, C73, W52, W49 and W64.", "eV": {"r²SCAN+rVV10": -3.15, "rev-vdW-DF2": -2.66, "RPBE": -1.33}, "agreement": "The slab's 2 methods with dispersion agree on the sign, and span 0.49 eV, or 16% of r²SCAN+rVV10's value. RPBE, without dispersion, has the same sign as r²SCAN+rVV10."}], "states": {"about": "All of these are r²SCAN+rVV10's, unless a key names another method. An atom's number is its place in the cell, and a bonded neighbour is any atom within about 1.3 times the sum of the covalent radii, which at a saddle can be a mere contact. Energies count from the surface before the step, with any arriving gas far away. Where a molecule has no bound empty level, its LUMO is a state of its box. A d band's centre is taken from 10 eV below the Fermi level to 5 eV above. The dipole is the whole cell's, and is positive where its positive end is on top.", "in_order": [{"state": "the surface before the step", "is": "a minimum", "bonded_neighbours_Å": {"W52": "10 W at 2.68 to 3.16", "W64": "10 W at 2.68 to 3.16"}, "bader_charges_e": {"W52": -0.06, "W64": -0.06}, "work_function_eV": 4.99, "d_band_centres_from_the_fermi_level_eV": {"W52": -0.2, "W64": -0.2}, "dipole_e_Å": 0.06}, {"state": "the arriving gas", "is": "a molecule of ZnC₄H₁₀", "lengths_Å": {"Zn65–C74": 1.93}, "bonded_neighbours_Å": {"Zn65": "C67 1.93, C74 1.93", "C74": "H79 1.10, H78 1.10, C73 1.53, Zn65 1.93"}, "bader_charges_e": {"Zn65": 0.78, "C74": -0.31}, "homo_lumo_gap_eV": {"r²SCAN+rVV10": 5.15}}, {"state": "the adsorbed complex", "is": "a minimum off the path, the lowest that was found with the gas whole, which may lie at another site", "energy_eV": -2.23, "lengths_Å": {"Zn65–C74": 1.98, "Zn65–W52": 2.57, "Zn65–W63": 2.61}, "bonded_neighbours_Å": {"W52": "Zn65 2.57, 10 W at 2.67 to 3.24", "W63": "C67 2.33, Zn65 2.61, 10 W at 2.75 to 3.24", "Zn65": "C74 1.98, C67 2.25, W52 2.57, W63 2.61, W64 3.02, W51 3.12", "C74": "H79 1.09, H78 1.10, C73 1.52, Zn65 1.98"}, "bader_charges_e": {"W52": -0.01, "W63": 0.26, "Zn65": 0.38, "C74": -0.27, "sum over the atoms from the gas": -0.4}, "work_function_eV": 4.39, "dipole_e_Å": 0.43, "other_bonds_since_the_reactants": "W51–Zn65, W63–Zn65, W63–C67 and W64–Zn65 formed"}, {"state": "the path's start", "is": "no minimum, but the point from which DFT's free relaxation began, as the potential's search placed it", "energy_eV": -0.56, "lengths_Å": {"Zn65–C74": 1.95, "Zn65–W52": 3.91, "C74–W64": 3.94}}, {"state": "the path's end", "is": "a minimum", "energy_eV": -3.1, "lengths_Å": {"Zn65–C74": 4.84, "Zn65–W52": 2.68, "C74–W64": 2.29}, "bonded_neighbours_Å": {"W52": "10 W at 2.67 to 3.21, Zn65 2.68", "W64": "H78 2.12, C74 2.29, 10 W at 2.68 to 3.18", "Zn65": "C67 1.96, W53 2.68, W52 2.68, W49 3.01, W56 3.12", "C74": "H78 1.13, H79 1.14, C73 1.53, W64 2.29, W61 2.38, W60 2.43"}, "bader_charges_e": {"W52": -0.06, "W64": 0.18, "Zn65": 0.28, "C74": -0.52, "sum over the atoms from the gas": -0.62}, "work_function_eV": 4.42, "dipole_e_Å": 0.42, "other_bonds_since_the_reactants": "W49–Zn65, W53–Zn65, W56–Zn65, W60–C74, W60–H79, W61–C73, W61–C74, W61–H75 and 1 more formed"}]}, "structures": {"about": "Positions in Å of the reacting groups and the atoms that hold them, with the vacuum along +z. The slab is periodic in its plane, so two bonded atoms may be printed a cell apart. The minima and saddles are r²SCAN+rVV10's.", "the path's start": "W49 3.65 5.16 12.66; W52 4.56 2.58 12.66; W53 6.39 5.16 12.65; W56 7.30 2.58 12.65; W60 10.04 2.58 12.65; W61 0.92 5.16 12.65; W64 1.83 2.58 12.66; Zn65 3.40 2.99 16.37; C66 5.44 4.00 18.14; C67 5.03 4.00 16.66; H68 5.66 2.99 18.50; H69 6.34 4.60 18.31; H70 4.66 4.41 18.78; H71 5.84 3.60 16.04; H72 4.87 5.03 16.31; C73 1.44 1.64 18.03; C74 1.75 1.96 16.55; H75 1.32 2.55 18.62; H76 0.52 1.06 18.14; H77 2.24 1.06 18.49; H78 1.84 1.03 15.97; H79 0.92 2.52 16.10", "the path's end": "W49 3.68 5.17 12.66; W52 4.55 2.56 12.63; W53 6.40 5.19 12.65; W56 7.30 2.60 12.67; W60 10.02 2.61 12.67; W61 0.91 5.14 12.74; W64 1.87 2.56 12.65; Zn65 5.41 3.91 14.78; C66 4.25 2.44 17.00; C67 5.20 3.59 16.71; H68 4.58 1.51 16.54; H69 4.15 2.25 18.08; H70 3.24 2.63 16.62; H71 6.20 3.38 17.11; H72 4.86 4.52 17.17; C73 0.71 4.69 15.21; C74 0.62 3.42 14.36; H75 0.70 5.71 14.66; H76 -0.16 4.81 15.85; H77 1.63 4.72 15.79; H78 1.43 2.72 14.72; H79 -0.34 2.88 14.67"}, "run_times": ["search for the step's paths with the learned potential PET-MAD and D3(BJ) (79 atoms): 3,310 s on 16 vCPUs (AMD EPYC).", "first guesses at the step's saddles with the learned potential PET-MAD and D3(BJ) (79 atoms): 310 s on 16 vCPUs (AMD EPYC).", "searches for saddles and their ends with a learned potential, and not DFT, 3 runs (79 atoms): 37 to 297 s each on one shared H100.", "turning groups about their bonds, with no energies: 4 s on 4 vCPUs (AMD EPYC).", "relaxations with a learned potential, and not DFT, 2 runs (79 atoms): 51 to 52 s each on one shared H100.", "checks of the proposed structures with the learned potential PET-MAD and D3(BJ), 2 runs (79 atoms): 17 to 115 s each on 8 vCPUs (AMD EPYC, Intel Xeon).", "r²SCAN+rVV10 relaxation in our DFT code, with the learned potential PET-MAD choosing the steps, 9 runs (64 to 79 atoms): 88 to 1,032 s each on 16 vCPUs (AMD EPYC, AMD EPYC 9755, Intel Xeon).", "r²SCAN+rVV10 single point in our DFT code, with a search for lower electronic states, 11 runs (64 to 79 atoms): 454 to 1,956 s each on 16 vCPUs (AMD EPYC, Intel Xeon).", "r²SCAN+rVV10 relaxation of a molecule in our DFT code, with the learned potential PET-MAD choosing the steps (15 atoms): 26 s on 8 vCPUs (AMD EPYC).", "r²SCAN+rVV10 single point of a molecule in our DFT code, with a search for lower electronic states (15 atoms): 30 s on 8 vCPUs (AMD EPYC).", "r²SCAN+rVV10 search for saddles and their ends in our DFT code, with the learned potential PET-MAD choosing the steps (79 atoms): 4,642 s on 16 vCPUs (Intel Xeon).", "search for the lowest product with the learned potential PET-MAD and D3(BJ) (79 atoms): 352 s on 16 vCPUs (AMD EPYC).", "rev-vdW-DF2 single point in our DFT code, with a search for lower electronic states, 2 runs (64 to 79 atoms): 339 to 357 s each on 16 vCPUs (AMD EPYC).", "RPBE single point in our DFT code, with a search for lower electronic states, 2 runs (64 to 79 atoms): 319 to 1,070 s each on 16 vCPUs (AMD EPYC, Intel Xeon).", "rev-vdW-DF2 single point of a molecule in our DFT code, with a search for lower electronic states (15 atoms): 25 s on 8 vCPUs (Intel Xeon).", "RPBE single point of a molecule in our DFT code, with a search for lower electronic states (15 atoms): 13 s on 8 vCPUs (Intel Xeon).", "rev-vdW-DF2 single points on 2 structures in our DFT code, with a search for lower electronic states (79 atoms): 825 s on 16 vCPUs (AMD EPYC).", "RPBE single points on 2 structures in our DFT code, with a search for lower electronic states (79 atoms): 897 s on 16 vCPUs (Intel Xeon).", "r²SCAN+rVV10 force constants by finite differences in our DFT code, 3 runs (64 to 79 atoms): 319 to 4,755 s each on 16 vCPUs (AMD EPYC).", "r²SCAN+rVV10 force constants by finite differences in our DFT code (15 atoms): 472 s on 8 vCPUs (Intel Xeon)."]}